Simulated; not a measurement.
{"formula": "CuNbO3", "space_group": "P2_1/c", "property": "relaxed structure and formation energy", "method": {"name": "r²SCAN", "program": "dft", "known_error": "On oxides and halides in our tests, it missed measured formation enthalpies by 0.07 eV per atom and volumes by 1% on average. Its competing phases and elements may have used any of our builds. Put on one zero, their energies agreed within 0.13 meV per atom in nine of ten, but about one magnetic run in fifty ended in another state."}, "notes": ["A learned potential took the relaxation's first steps, and DFT finished it. No distortion of lower symmetry was looked for, except any that an order of spins or orbitals brings, so the crystal may be unstable against one.", "The hull is built from a list of measured and predicted phases of these elements, in the same method. Most of those were relaxed by a learned potential and then loosely by DFT, which in a few left the potential's cell as it was.", "In our tests the cohesive energies of 22 transition metals missed by 0.4 eV per atom on average, and a compound carries its elements' errors in proportion.", "A label such as O1 counts that element's sites, in the structure's order.", "The formation energy is relative to fcc Cu, bcc Nb and O₂ molecules.", "A real form can lie above another if it is made at high pressure or temperature. DFT can also misrank two forms, as r²SCAN puts rutile above anatase, and hcp Co above bcc.", "r²SCAN binds monovalent Cu in oxides too weakly against divalent Cu and the metal, by about 0.1 eV for each Cu atom in our test against measurement. So it makes Cu₂O unstable against CuO and Cu, though the real one is stable.", "r²SCAN puts Cu's and Ag's filled d levels too high, so such a compound's gap is typically 0.8 to 1.5 eV too narrow, and can close."], "structure": {"cell": {"a": 5.65, "b": 5.115, "c": 7.685, "beta": 95.34}, "sites": [["Cu", "4e", 0.2401, 0.2302, 0.0026], ["Nb", "4e", 0.2584, 0.7321, 0.2815], ["O", "4e", 0.0527, 0.0646, 0.8079], ["O", "4e", 0.2469, 0.6215, 0.0056], ["O", "4e", 0.437, 0.0549, 0.1917]], "relaxed_in": "r²SCAN", "before_relaxation": {"source": "a calculated one from the Open Quantum Materials Database", "space_group": "P2_1/c", "cell": {"a": 5.604, "b": 5.174, "c": 7.728, "beta": 94.84}, "sites": [["Cu", "4e", 0.2361, 0.2365, 0.0049], ["Nb", "4e", 0.2583, 0.7348, 0.2826], ["O", "4e", 0.054, 0.0662, 0.809], ["O", "4e", 0.2478, 0.6222, 0.0081], ["O", "4e", 0.4344, 0.0546, 0.1907]]}}, "values": {"formation_energy_eV_per_atom": -2.103, "energy_above_hull_meV_per_atom": 73, "cohesive_energy_eV_per_atom": 5.87, "band_gap_eV": 0.82, "gap_is_direct": false, "least_direct_gap_eV": 0.96, "density_g_per_cm3": 6.14, "volume_Å3_per_atom": 11.06, "magnetic_order": "none", "dimensions_of_bonding": 3, "is_polar": false, "nearest_neighbours_Å": {"Nb–O": 1.88, "Cu–O": 1.94}, "neighbours": {"Cu": "4 O (3 at 1.94 to 2.00 and 1 at 2.75 Å) [CuO₃ trigonal plane; 3 more O at 2.85 to 2.86 Å]", "Nb": "6 O at 1.88 to 2.19 Å [NbO₆ octahedron, uneven bonds, angles 82 to 101°]", "O1": "2 Nb at 1.93 and 2.10 Å and 2 Cu at 1.94 and 2.75 Å", "O2": "2 Nb at 1.88 and 2.19 Å and 1 Cu at 2.00 Å", "O3": "2 Nb at 1.94 and 2.09 Å and 1 Cu at 1.96 Å"}, "shortest_distances_of_other_pairs_Å": {"Cu–Nb": 2.92, "Cu–Cu": 3.59, "Nb–Nb": 3.8}, "lowest_mixture_of_other_formulas": [{"formula": "Nb2O5", "space_group": "C2/c", "share_of_atoms": 0.7, "formation_energy_eV_per_atom": -2.889, "structure_is_from": "the Materials Project"}, {"formula": "CuO", "space_group": "C2/c", "share_of_atoms": 0.2, "formation_energy_eV_per_atom": -0.771, "structure_is_from": "the Materials Project"}, {"formula": "Cu", "share_of_atoms": 0.1}], "energy_above_that_mixture_meV_per_atom": 73}, "measured": ["Measured on NbCuO3 (C2/m): band gap 2.0 eV.", "Measured on CuNbO3 (phase not stated): band gap 2.0 eV (approximate).", "Measured on CuNbO3 (C2/m): band gap 1.89 eV (powder, diffuse reflectance).", "Measured on CuNbO3 (C2/m): smallest direct gap 2.09 eV (powder, diffuse reflectance).", "Measured on NbCuO3 (C2/m): volume 13.54 Å³/atom (diffraction)."], "notes_on_the_results": {"notes": ["Through its 4 O, Cu shares edges with 1 Cu and 1 Nb, and corners with 6 Nb. Through its 6 O, Nb shares an edge with 1 Cu, and corners with 6 Cu and 6 Nb (Nb–O–Nb 141 to 148°).", "Another structure of this formula, a measured one (COD 1530352) in space group C2/m, lies 41 meV per atom below the crystal. That structure has a formation energy of −2.144 eV per atom and 13.7 Å³ per atom, and is listed with 20 atoms in its primitive cell. On its own mesh of k-points, that structure's gap is 1.2 eV in r²SCAN.", "The relaxed crystal is itself among the listed phases, and the Materials Project or the COD lists a sample in its space group.", "No lower state came from starting with parallel or opposed spins.", "The band gap is indirect, from a point near k = (0, 0.48, 0) to Γ. The least direct gap lies at Γ. Here k is in the reciprocal axes of the conventional cell."]}, "run_times": {"relaxation_and_ground_state": ["The learned potential PET-MAD, first guess at the structure, which DFT may not use (20 atoms): 17 s on 4 vCPUs (AMD EPYC).", "r²SCAN single point, 3 runs (20 atoms): from 16 s (60 k-points, light settings) to 42 s (60 k-points, spin-polarised, light settings) on 4 vCPUs (AMD EPYC), summing to 83 s.", "r²SCAN single point, 2 runs (20 atoms): 11 s (168 k-points) and 13 s (192 k-points) on 16 vCPUs (AMD EPYC).", "r²SCAN relaxation (20 atoms, 90 k-points, 8 steps): 16 s on 16 vCPUs (AMD EPYC).", "r²SCAN single point with band energies, 3 runs (20 atoms, 96 k-points): from 10 s (bands at 18 k-points) to 18 s (bands at 180 k-points) on 16 vCPUs, summing to 45 s.", "Together these used 29 vCPU-minutes."]}}